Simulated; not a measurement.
{"film": "amorphous In–Ga–Zn oxide (In:Ga:Zn = 1:4:1)", "defect": "two H in an oxygen vacancy", "method": "Plane-wave PAW DFT in VASP 6.6.1, with the potentials In_d, Ga_d_GW, Zn, O and H, at 450 eV, in a periodic amorphous cell of about 72 metal atoms, made self-consistent at the one k-point (¼, ¼, ¼). Each run begins with a rough one in PBEsol, which in a charged cell gives a BRMIX warning, as it starts from neutral atoms. Every run is a single point at a structure that r²SCAN relaxed in our DFT code, in a cell that a learned potential had quenched. A defect's structure is a minimum from a search about one site. It needn't be the lowest there, nor its charge the stable one. The cell has one defect for about 100 O, and a uniform background cancels any charge. Its O are matched to the perfect film's by the least movement, which also names any vacant site, and a distance from the defect is from the nearest of that site and its H. r²SCAN and LAK are meta-GGAs, and HSE06 is a screened hybrid. A quadrupole coupling, as NMR sees it, is C_Q = eQV_zz/h, where V_zz is the largest principal value in size of the electric field gradient at the nucleus, with the atoms at rest and no spin. η is that tensor's asymmetry, from 0 to 1, and near 1 the sign of C_Q means little. Q is 2.85783 for ²H, −25.58 for ¹⁷O, 772 for ¹¹⁵In, 107 for ⁷¹Ga and 122 for ⁶⁷Zn, in mb (Pyykkö, Mol. Phys. 116, 1328, 2018), the last good to 8%. The cores are frozen, so their polarisation is left out. The atoms described are any H, any hydroxyl's O, the nearest metal to any H on metal and, where electrons are trapped, the nearby metal or pair of metals whose spheres gain most s electrons in r²SCAN. Beside an H, those must also match the metals that hold the electrons in our DFT code. If that leaves no O or no metal, the most changed one is added, which is that within 4 Å whose 1s level the defect moves most, up or down. In, Ga and Zn count as bonded to O within 2.65, 2.35 and 2.5 Å, and to H within 2.45, 2.2 and 2.25, and H to O within 1.3.", "film's_making": "The film is modelled by 8 cubic, periodic and stoichiometric cells of 174 atoms, with no surface and no hydrogen of their own. A learned potential cooled each from a melt, at 10 K/ps from 1,900 to 700 K, at no pressure. r²SCAN relaxed the cells to zero pressure, though a cube keeps a shear stress of about 1 GPa, and aged them: it put a vacancy (neutral, and +2) or a proton at each O, or a hydride beside each metal atom, relaxed, undid that and relaxed again, and kept any form that was over 0.04 eV lower with no O–O or metal–metal bond. A wider search can still find lower ones. A sputtered or ALD film isn't made so, and its structure may differ.", "known_errors": "Against PySCF's r²SCAN with all electrons in 11 small molecules, the gradients at In, Ga and Zn were on average 10 to 12% too small with the usual potentials, and 2 to 4% with semicore ones, which free the next s and p shells. With either they were about 4% too small at O, and 3% too large at H. In four cells of amorphous InGaZnO₄, semicore potentials raised In's by 10%, Ga's by 9% and Zn's by 4%. No value here is corrected for that. In five defects' cells with the usual potentials, a cutoff of 600 eV or four k-points moved an element's in r²SCAN by under 1% on average. No larger cell was tried, and no second code has repeated a film.", "lab_check": "Against seven measured couplings of Zn, Ga and O in crystalline oxides and hydroxides, r²SCAN's median miss was 20%, which misses our bar of 15%, LAK's 20% and HSE06's 18%. r²SCAN's were 20 to 26% too small at three Ga, 43% at the one Zn, and up to 17% too large at three O. With semicore potentials, which we tried afterwards, its median miss was 18%. We found none at In or H, or in a film.", "series": "Quadrupole couplings: pairs of H in oxygen vacancies in amorphous In–Ga–Zn oxide (In:Ga:Zn = 1:4:1)", "cell": {"name": "cell 5, site 133", "atoms_with_no_defect": "In12 Ga48 Zn12 O102", "side_Å": 12.86, "film's_density_g/cm³": 5.53}, "charge": "0", "hydrogen_is": "two H on metals", "metals_about_the_vacant_site_in_the_perfect_film": "Ga3Zn", "atoms_within_4_Å_of_the_defect_or_described_below,_by_their_numbers_in_this_cell,_xyz_in_Å": "the vacant site: -0.22 -0.13 -0.22; H 173: 0.00 0.00 0.00; H 174: -2.32 -2.01 -1.09; Ga 59: 1.15 0.40 -1.07; Ga 48: -2.68 -3.40 -1.91; Ga 55: -0.27 -0.28 1.75; Zn 60: -1.26 -1.25 -2.42; O 159: -2.19 -0.50 1.08; Ga 29: -2.48 0.73 -0.27; O 165: -0.65 -3.15 -2.48; O 134: -3.10 -2.02 -3.49; O 122: -1.93 0.47 -2.01; O 104: -2.88 -4.33 -0.21; O 84: 1.35 -1.21 2.00; O 171: 0.85 -0.48 -2.67; O 163: 0.01 1.49 2.28; O 124: -1.49 2.31 0.02; O 169: 2.54 -0.80 -0.77; O 100: -4.66 -0.47 -1.22; O 81: 1.45 2.19 -1.05; O 140: -4.67 -3.38 -1.88; Ga 56: -4.75 -1.47 -2.79; Ga 22: -3.24 -1.86 1.90; O 92: -0.14 -3.25 0.82; O 99: -4.76 -2.34 0.94; Ga 35: -1.47 -4.48 0.95; Ga 51: 2.87 -1.39 0.99; Zn 70: 0.52 -3.82 -0.92; Ga 36: -4.82 -4.07 -0.05; Ga 46: -0.63 3.10 1.48; O 72: -2.43 -5.07 -2.88; O 111: -0.89 -1.12 3.28; O 98: -2.53 -3.55 2.35; Ga 45: -5.77 -0.95 0.20; Ga 20: 2.21 -1.85 -2.65; O 106: -0.83 -1.16 -4.57; Zn 66: 0.27 -2.78 2.75; Ga 14: -0.21 -2.91 -4.28", "nuclei": [{"nucleus": "²H of atom 173", "is": "an H on metal", "neighbours_(and_how_many_O_each_metal_has)": "Ga at 1.62 Å (3 O), Ga at 1.79 Å (4 O); nearest O at 2.49 and 2.69 Å", "C_Q_MHz": {"r²SCAN": 0.087, "LAK": 0.09, "HSE06": 0.09}, "η": {"r²SCAN": 0.2, "LAK": 0.21, "HSE06": 0.2}}, {"nucleus": "²H of atom 174", "is": "an H on metal", "neighbours_(and_how_many_O_each_metal_has)": "Ga at 1.66 Å (5 O), Zn at 1.86 Å (5 O); nearest O at 2.46 and 2.52 Å", "C_Q_MHz": {"r²SCAN": 0.044, "LAK": 0.046, "HSE06": 0.045}, "η": {"r²SCAN": 0.71, "LAK": 0.7, "HSE06": 0.74}}, {"nucleus": "¹⁷O of atom 159", "is": "the most changed O within 4 Å", "neighbours_(and_how_many_O_each_metal_has)": "Ga at 1.85 Å (4 O), Ga at 1.91 Å (4 O), Ga at 2.05 Å (4 O)", "from_the_defect_Å": 2.38, "in_the_perfect_film": "Ga at 1.85 Å (4 O), Ga at 1.87 Å (5 O), Ga at 2.16 Å (5 O)", "moved_from_there_Å": 0.18, "in_the_perfect_film_in_r²SCAN": {"C_Q_MHz": -6.03, "η": 0.78}, "C_Q_MHz": {"r²SCAN": 6.31, "LAK": 5.93, "HSE06": 6.54}, "η": {"r²SCAN": 0.59, "LAK": 0.6, "HSE06": 0.59}}, {"nucleus": "⁷¹Ga of atom 59", "is": "the nearest metal to an H on metal", "neighbours": "O at 1.81, 1.85 and 1.86 Å; H at 1.62 Å; nearest metal Ga at 2.95 Å", "from_the_defect_Å": 1.62, "in_the_perfect_film": "O at 1.80, 1.85, 1.86 and 1.89 Å; nearest metal Zn at 2.82 Å", "moved_from_there_Å": 0.16, "in_the_perfect_film_in_r²SCAN": {"C_Q_MHz": 19.5, "η": 0.93}, "C_Q_MHz": {"r²SCAN": -16.8, "LAK": -17.0, "HSE06": -17.8}, "η": {"r²SCAN": 0.7, "LAK": 0.69, "HSE06": 0.64}}, {"nucleus": "⁷¹Ga of atom 48", "is": "the nearest metal to an H on metal", "neighbours": "O at 1.94, 1.95, 1.99, 2.13 and 2.14 Å; H at 1.66 Å; nearest metal Zn at 2.63 Å", "from_the_defect_Å": 1.66, "in_the_perfect_film": "O at 1.87, 1.88, 1.91, 2.01 and 2.01 Å; nearest metal Ga at 2.91 Å", "moved_from_there_Å": 0.21, "in_the_perfect_film_in_r²SCAN": {"C_Q_MHz": -13.7, "η": 0.84}, "C_Q_MHz": {"r²SCAN": -18.3, "LAK": -18.6, "HSE06": -18.9}, "η": {"r²SCAN": 0.46, "LAK": 0.46, "HSE06": 0.46}}], "other_atoms_within_4_Å": {"columns": "the atom (and its neighbours), its distance from the defect in Å, C_Q in MHz in the perfect film in r²SCAN, the same here in r²SCAN, LAK and HSE06, and η here in r²SCAN", "rows": ["Ga 55 (4 O and 1 H, was 5 O) 1.79 -16.3 12.7 12.8 13.3 0.28", "Zn 60 (5 O and 1 H, was 5 O) 1.86 -27.0 -29.2 -29.6 -30.2 0.76", "Ga 29 (4 O, was 5 O) 2.42 -13.1 13.2 13.5 13.7 0.75", "O 165 (Ga2Zn2) 2.46 -2.01 -3.08 -2.91 -3.18 0.30", "O 134 (InGa2Zn, was InGa2) 2.52 5.83 4.57 4.33 4.77 0.50", "O 122 (Ga2Zn) 2.54 4.96 5.74 5.41 5.88 0.74", "O 104 (Ga3) 2.55 5.06 5.67 5.41 5.83 0.42", "O 84 (Ga2Zn) 2.69 4.79 4.88 4.54 5.06 0.84", "O 171 (InGa2Zn) 2.69 -1.73 2.48 2.35 2.62 0.90", "O 163 (InGa2) 2.72 5.53 5.62 5.17 5.87 0.10", "O 124 (InGa2) 2.75 3.24 3.76 3.47 3.95 0.78", "O 169 (InGa3) 2.77 3.85 3.38 3.22 3.51 0.69", "O 100 (Ga3) 2.80 4.06 3.15 2.96 3.30 0.45", "O 81 (InGaZn) 2.83 5.26 5.16 4.77 5.36 0.58", "O 140 (InGa3) 2.83 1.53 1.95 1.81 2.09 0.41", "Ga 56 (5 O) 3.01 13.7 12.3 12.5 12.7 0.66", "Ga 22 (4 O) 3.13 13.1 8.9 8.8 9.2 0.39", "O 92 (GaZn2) 3.16 4.66 4.53 4.24 4.71 0.43", "O 99 (Ga3) 3.19 5.49 5.94 5.56 6.14 0.18", "Ga 35 (5 O) 3.33 -13.7 -20.1 -20.2 -20.9 0.82", "Ga 51 (4 O) 3.33 10.9 10.9 10.8 11.2 0.65", "Zn 70 (4 O) 3.38 -29.7 -24.1 -24.3 -25.2 0.70", "Ga 36 (5 O) 3.40 15.8 19.2 19.4 19.7 0.79", "Ga 46 (5 O) 3.49 15.5 16.0 16.0 16.6 0.76", "O 72 (Ga3) 3.55 5.41 5.69 5.35 5.89 0.27", "O 111 (Ga2Zn) 3.58 -4.72 -4.45 -4.20 -4.63 0.84", "O 98 (Ga3) 3.78 5.84 6.02 5.77 6.16 0.51", "Ga 45 (4 O) 3.83 13.1 14.2 14.1 14.6 0.27", "Ga 20 (5 O) 3.85 13.2 11.8 11.9 12.1 0.80", "O 106 (In2GaZn) 3.88 3.62 -3.19 -3.04 -3.31 0.90", "Zn 66 (5 O) 3.92 17.6 -16.4 -16.7 -16.9 0.98", "Ga 14 (4 O) 3.93 -12.8 -13.9 -13.8 -14.4 0.55"]}, "run_times": ["r²SCAN ground state, with core levels and field gradients, in VASP, 2 runs (174 to 175 atoms): 490 to 768 s each on 16 vCPUs (AMD EPYC, Intel Xeon).", "LAK ground state, with core levels and field gradients, in VASP (175 atoms): 832 s on 16 vCPUs (AMD EPYC).", "HSE06 ground state, with core levels and field gradients, in VASP (175 atoms): 4,699 s on 16 vCPUs (AMD EPYC)."]}